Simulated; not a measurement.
{"formula": "Ca2MoO4F", "space_group": "C2/m", "property": "effective masses", "method": {"name": "r²SCAN+U without spin–orbit coupling or phonons, as the bare bands' conductivity masses, averaged over each edge's carriers at 300 K", "program": "The DFT code and BoltzTraP2 26.3.1"}, "notes": ["A carrier's mass is the harmonic mean over directions.", "The distance to the next band is the least at one k-point, among the states within 0.1 eV of the edge.", "The masses are averaged over magnetic domains.", "The moments are held in their order, which a real crystal may have lost at 300 K. Another order, even of nearly the same energy, can halve or double a heavy mass.", "Values are capped at 50 mₑ. A heavier mass is only rough, and the interpolation's noise can make it far too light.", "The magnetic cell is 4 times as large as the crystal's primitive cell. That folds the bands, so the next band can be the same one, brought from another wavevector.", "These masses can depend strongly on the U, and with the same U two codes differed by a quarter in one of our tests. Real carriers in such a crystal may hop as small polarons, which are left out.", "The remaining notes are on the crystal's structure and ground state.", "The gap in r²SCAN+U may be too narrow, but a U on Mo or W can also open a gap in a crystal that is really a metal.", "r²SCAN+U can choose the wrong magnetic order, or give one to a crystal that really has none.", "A U can give moments to a compound with one d electron that really has none, as it does the metal SrVO₃, and VO₂, whose ions really pair."], "caution": "Some of these results are doubtful; see the notes after them.", "structure": {"cell": {"a": 9.96, "b": 3.184, "c": 6.665, "beta": 115.56}, "sites": [["Ca", "4i", 0.1787, 0, 0.693], ["Mo", "2a", 0, 0, 0], ["O", "4i", 0.1466, 0, 0.2921], ["O", "4i", 0.3882, 0, 0.0599], ["F", "2d", 0, 0.5, 0.5]], "relaxed_in": "r²SCAN+U (U = 2.7 eV on Mo)", "starting_structure": "a calculated one from the Alexandria database"}, "values": {"electron_mass_mₑ": "over 50", "electron_masses_by_direction_mₑ": {"along b": 40, "at 3° from c": "over 50", "at 3° from the normal to the bc plane": "over 50"}, "electron_density_of_states_mass_mₑ": 21, "effective_density_of_conduction_states_at_300_K_per_cm3": 2.4e+21, "distance_to_the_next_conduction_band_of_its_spin_eV": 0.19, "hole_mass_mₑ": 4.1, "hole_masses_by_direction_mₑ": {"along b": 1.6, "along a": 9.8, "normal to the ab plane": "over 50"}, "hole_density_of_states_mass_mₑ": 9.4, "effective_density_of_valence_states_at_300_K_per_cm3": 7.3e+20, "distance_to_the_next_valence_band_of_its_spin_eV": 0.03}, "ground_state": {"method": "r²SCAN+U", "program": "dft", "energy_above_hull_meV_per_atom": 78, "magnetic_order": "antiferromagnetic"}, "notes_on_the_results": {"notes": ["Electrons: 39.7 mₑ along b, 170 at 3° from c and 200 at 3° from the normal to the bc plane, with a harmonic mean of 83. Their density-of-states mass, with all bands and valleys, is 21.2 mₑ. At the edge's own wavevector, the next band of its spin lies 0.25 eV higher. Among the states within 0.1 eV of the edge, that vertical distance falls to about 0.19 eV.", "Holes: 1.61 mₑ along b, 9.82 along a and 140 normal to the ab plane, with a harmonic mean of 4.11. Their density-of-states mass, with all bands and valleys, is 9.44 mₑ. At the edge's own wavevector, the next band of its spin lies 0.16 eV lower. Among the states within 0.1 eV of the edge, that vertical distance falls to about 0.03 eV.", "The remaining notes are on the crystal's structure and ground state.", "In its magnetic order, a distortion shifts atoms by up to 0.06 Å, which is averaged out in the structure that is given.", "A U works against bonds between atoms of Mo or W, and favours moments in their place. In this crystal, atoms of Mo or W have moments, and their polyhedra share edges or faces. Not all such neighbours really bond. But if these do, their moments, their couplings and the gap may be false, and a form with shorter bonds may be more stable. An oxide may also seem much more stable than it is: of 36 with such moments, the U lowered the energy above the hull in 28, and by over 100 meV per atom in 11."], "on_the_method": {"known_error": "We have no test on magnets or on bands as narrow as its electrons' and holes', whose masses depend strongly on the functional and the U, and whose real carriers often hop as small polarons."}}, "run_times": {"this_property": ["r²SCAN+U single point with band energies, 5 runs (32 atoms, 120 k-points, spin-polarised): from 55 s (bands at 76 k-points) to 2.8 min (bands at 320 k-points) on 16 vCPUs (AMD EPYC), summing to 11 min.", "BoltzTraP2, band interpolation and Boltzmann transport (32 atoms, 12 bands, 601 irreducible k-points): 12 s on 4 vCPUs (AMD EPYC).", "Together these used 2.9 vCPU-hours."]}}